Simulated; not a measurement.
{"formula": "Zr2InN", "space_group": "P6_3/mmc", "property": "phonon-limited electrical resistivity", "method": {"name": "Harmonic phonons and their coupling to the electrons by linear response in r²SCAN, without spin–orbit coupling, and then the Boltzmann equation, whose result our own script scales to the converged plasma energy", "program": "dft", "known_error": "In our tests it gave 0.35 to 1.6 times the measured resistivities of 37 compounds, and typically 0.85 times."}, "notes": ["The mesh of phonons stands for a supercell 13 Å wide. The electrons' smearing of 0.4 eV, with which the phonons were calculated, can hide a weak charge-density wave. For the sums over the Fermi surface, the phonons and their coupling were interpolated onto a much denser mesh.", "The resistivity that is given without an axis is the inverse of the conductivity's mean over directions, the mean free path is a mean too, and the plasma energy a root mean square.", "In our tests on 20 superconductors, λ in r²SCAN was typically 1.5 times the value inferred from experiment."], "structure": {"cell": {"a": 3.29, "c": 14.915}, "sites": [["Zr", "4f", "1/3", "2/3", 0.5839], ["In", "2c", "1/3", "2/3", 0.25], ["N", "2a", 0, 0, 0]], "relaxed_in": "r²SCAN", "starting_structure": "a calculated one from the Materials Project"}, "values": {"resistivity_300K_microohm_cm": 31, "resistivity_by_axis_300K_microohm_cm": {"a": 30, "c": 34}, "resistivity_rise_300K_percent_per_K": 0.39, "resistivity_77K_microohm_cm": 4.0, "resistivity_of_8nm_wire_along_best_of_three_axes_300K_microohm_cm": 48, "current_weighted_mean_free_path_300K_nm": 6.6, "drude_lifetime_300K_fs": 11, "electronic_thermal_conductivity_by_wiedemann_franz_300K_W_per_m_K": 23, "plasma_energy_eV": 3.7, "plasma_energy_by_axis_eV": {"a": 3.8, "c": 3.6}, "root_mean_square_fermi_speed_1e6_m_per_s": 0.48, "states_of_both_spins_at_fermi_level_per_eV_per_atom": 0.41, "electron_phonon_coupling_lambda": 0.42, "transport_electron_phonon_coupling": 0.42, "phonon_energy_below_which_half_of_the_transport_coupling_lies_meV": 21, "phonon_energy_below_which_half_of_the_resistivity_at_77K_lies_meV": 15}, "ground_state": {"method": "r²SCAN", "program": "dft", "energy_above_hull_meV_per_atom": 0, "magnetic_order": "none"}, "notes_on_the_results": {"notes": ["In μΩ cm, the resistivity is 1207 times the transport coupling, λ_tr, over the square of the plasma energy in eV, times 0.90 for how fully 300 K excites the phonons, and times 0.95 for the rest: the current favours the states that scatter least, and the bands change within kT of the Fermi level. The rise with temperature and the value at 77 K are by Ziman's formula, which at 77 K lay 10 to 80% above the full Boltzmann equation in our tests.", "The wire is a square one along c, the best of three directions at right angles, whose walls scatter every electron diffusely. Wires in other directions may differ: in our two tests on cubic metals, they gave up to 7% more in NiAl, and about twice as much in ReO₃.", "The mean free path isn't scaled to the converged plasma energy, and its convergence with the mesh for the Fermi surface wasn't checked. With an eighth of the points on the mesh for the Fermi surface, the resistivity comes out 6% lower, and changes by up to 7% along single directions, and the wire's differs by 1%. The density of states on the mesh for the Fermi surface is 3% above the converged one, so λ is probably about as much too high. The figure that is given for the states at the Fermi level is the converged one, and not the mesh's. The phonons' own mesh wasn't refined. At q = (0, 0, 0.5) and q = (0.5, 0, 0.5) in the reciprocal axes of the cell that is given, where a distortion would double the primitive cell, the phonons are merely interpolated, so an instability there could be missed."]}, "run_times": {"this_property": ["r²SCAN single point, 2 runs (8 atoms): 7 s (98 k-points) and 12 s (900 k-points) on 4 vCPUs (Intel Xeon).", "r²SCAN relaxation (8 atoms, 363 k-points, 5 steps): 17 s on 4 vCPUs (AMD EPYC).", "r²SCAN relaxation (8 atoms, 900 k-points, 4 steps): 11 s on 16 vCPUs (AMD EPYC).", "r²SCAN DFPT electron–phonon coupling with its ground state, Boltzmann resistivity and Eliashberg equations (8 atoms, 432 k-points, 16-point q-mesh, 8,192-point fine k- and q-mesh): 30 min on 60 vCPUs (Intel Xeon).", "Together these used 30 vCPU-hours."]}}